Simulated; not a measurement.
{"formula": "C7H13O8N", "space_group": "P1", "property": "effective masses", "method": {"name": "r²SCAN+rVV10 without spin–orbit coupling or phonons, as the bare bands' conductivity masses, averaged over each edge's carriers at 300 K", "program": "The DFT code and BoltzTraP2 26.3.1"}, "notes": ["A carrier's mass is the harmonic mean over directions.", "The distance to the next band is the least at one k-point, among the states within 0.1 eV of the edge.", "Values are capped at 50 mₑ. A heavier mass is only rough, and the interpolation's noise can make it far too light.", "Coordinates of k are in the reciprocal axes of the conventional cell.", "The remaining notes are on the crystal's structure and ground state.", "The gap in r²SCAN+rVV10 is typically 20 to 30% too narrow, by our tests."], "caution": "Some of these results are doubtful; see the notes after them.", "structure": {"cell": {"a": 4.902, "b": 6.358, "c": 8.197, "alpha": 77.64, "beta": 80.49, "gamma": 80.97}, "sites": [["C", "1a", 0, 0, 0], ["C", "1a", 0.0432, 0.4085, 0.5846], ["C", "1a", 0.5962, 0.5121, 0.134], ["C", "1a", 0.6592, 0.822, 0.6239], ["C", "1a", 0.7455, 0.1586, 0.0455], ["C", "1a", 0.8473, 0.3512, 0.0927], ["C", "1a", 0.929, 0.8098, 0.5068], ["H", "1a", 0.1012, 0.8272, 0.5694], ["H", "1a", 0.1045, 0.2667, 0.5266], ["H", "1a", 0.1667, 0.6074, 0.3605], ["H", "1a", 0.184, 0.2154, 0.1933], ["H", "1a", 0.209, 0.4347, 0.6478], ["H", "1a", 0.264, 0.6781, 0.0421], ["H", "1a", 0.4483, 0.9902, 0.784], ["H", "1a", 0.5853, 0.9091, 0.1912], ["H", "1a", 0.6439, 0.2192, 0.932], ["H", "1a", 0.8302, 0.5783, 0.3876], ["H", "1a", 0.8522, 0.3884, 0.6713], ["H", "1a", 0.9113, 0.9422, 0.3976], ["H", "1a", 0.9712, 0.4318, -0.0208], ["O", "1a", 0.0087, 0.8077, 0.0836], ["O", "1a", 0.1794, 0.0763, 0.8859], ["O", "1a", 0.4473, 0.5727, 0.0116], ["O", "1a", 0.4848, 0.7019, 0.6327], ["O", "1a", 0.5399, 0.5753, 0.2696], ["O", "1a", 0.5521, 0.066, 0.1803], ["O", "1a", 0.6365, 0.9775, 0.7096], ["O", "1a", 1.0005, 0.2889, 0.2297], ["N", "1a", 0.9898, 0.6004, 0.4484]], "relaxed_in": "r²SCAN+rVV10", "starting_structure": "a measured one from the Crystallography Open Database"}, "values": {"electron_mass_mₑ": 5.6, "electron_masses_by_direction_mₑ": {"at 14° from b": 2.5, "at 16° from the normal to the bc plane": 7.6, "normal to the ab plane": "over 50"}, "electron_density_of_states_mass_mₑ": 8.6, "effective_density_of_conduction_states_at_300_K_per_cm3": 6.3e+20, "conduction_bottom_at": "zone-boundary point k = (0.5, 0, 0.5)", "distance_to_the_next_conduction_band_eV": 0.36, "hole_mass_mₑ": 15, "hole_masses_by_direction_mₑ": {"at 18° from [1−10]": 6.1, "at 18° from the normal to the ab plane": 33, "at 12° from [110]": "over 50"}, "hole_density_of_states_mass_mₑ": 16, "effective_density_of_valence_states_at_300_K_per_cm3": 1.6e+21, "valence_top_at": "zone-boundary point k = (0.5, 0, 0)", "distance_to_the_next_valence_band_eV": 0.08}, "ground_state": {"method": "r²SCAN+rVV10", "program": "dft", "energy_above_hull_meV_per_atom": 149, "magnetic_order": "none"}, "notes_on_the_results": {"notes": ["The conduction band comes within 0.02 eV of its bottom at the zone-boundary point k = (0.5, 0, 0) too.", "Electrons, whose edge lies at the zone-boundary point k = (0.5, 0, 0.5): 2.49 mₑ at 14° from b, 7.64 at 16° from the normal to the bc plane and 640 normal to the ab plane, with a harmonic mean of 5.61. Their band comes within 0.02 eV of that edge at the zone-boundary point k = (0.5, 0, 0), where the gap counts as direct. Their density-of-states mass, with all bands and valleys, is 8.55 mₑ. At the edge's own wavevector, the next band lies 0.47 eV higher. Among the states within 0.1 eV of the edge, that vertical distance falls to about 0.36 eV.", "Holes, whose edge lies at the zone-boundary point k = (0.5, 0, 0): 6.09 mₑ at 18° from [1−10], 32.6 at 18° from the normal to the ab plane and 99 at 12° from [110], with a harmonic mean of 14.6. Their density-of-states mass, with all bands and valleys, is 16.1 mₑ. At the edge's own wavevector, the next band lies 0.29 eV lower. Among the states within 0.1 eV of the edge, that vertical distance falls to about 0.08 eV."], "on_the_method": {"known_error": "We have no test on bands as narrow as its electrons' and holes', whose masses depend strongly on the functional, and whose real carriers often hop as small polarons."}}, "run_times": {"this_property": ["r²SCAN+rVV10 single point with band energies, 5 runs (29 atoms, 45 k-points): from 7 s (bands at 1 k-point) to 26 s (bands at 320 k-points) on 16 vCPUs (AMD EPYC), summing to 90 s.", "BoltzTraP2, band interpolation and Boltzmann transport (29 atoms, 6 bands, 384 irreducible k-points): 4 s on 4 vCPUs (AMD EPYC).", "Together these used 24 vCPU-minutes."]}}